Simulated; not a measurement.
{"material": "amorphous B₀.₇La₀.₃O₁.₅ on monolayer WSe₂", "family": "amorphous insulators on monolayer channels", "design": {"channel": "WSe2", "host": "B", "guest": "La", "share": 0.3, "nitrogen": 0}, "what": "one periodic stack of amorphous B₀.₇La₀.₃O₁.₅ and monolayer WSe₂, with two interfaces", "formula": "La16W12B38H8O85Se24", "method": "A stack is periodic, with one perfect trigonal prismatic sheet of 12 formula units between the two faces of a film of the insulator. The film was melted and quenched alone by the learned potential PET-MAD, with every mass set to 25 u, and four hydrogens on each face, which extra anions balance (two H₂O in an oxide). Restraints kept it within 21 Å, the anions apart, and each hydrogen on an anion near its face. That potential, with D3's dispersion, laid the sheet on the film and set the stack's height. Then r²SCAN+rVV10 relaxed its atoms for up to about eight steps at Γ, and r²SCAN at one other k-point lined up the sheet and the film's middle by the potentials at their atoms. The insulator's edges are medians over 6 cells of the glass alone, which PET-MAD quenched and r²SCAN relaxed. They are from PBE0 with 1/ε∞ of exact exchange, in one snapshot of PET-MAD's zero-point and 300 K vibrations. The sheet is cut from the 2H crystal, as r²SCAN+rVV10 relaxes that. Its edges are the free sheet's in HSE06, each moved as spin–orbit coupling moves r²SCAN's. The code is our DFT code, but for the crystal, the spin–orbit shifts and the glass's ε∞, which are VASP's.", "check_against_measurements": {"summary": "This method failed its check, against 20 barriers for holes by photoemission on MoS₂ and WS₂ of one or more layers. A change of insulator was 1.31 eV off (root mean square), where 0.5 was allowed and predicting no change gives 1.28. The values were 1.0 eV off, and the worst, one each of TiO₂ and ZnO, 2.5 eV. Three changes of channel on silica were 0.95 eV off, against 0.57. Six conduction edges by internal photoemission were from 0.4 eV too low to 1.4 eV too high. These figures are from before hydrogen was tethered to the anions in the melt. The channel's gap, which the barrier for electrons subtracts, is unchecked, as are the density, the permittivity and the bonds.", "properties": {}}, "caveats": ["The barriers rest on the dipoles of the film's faces, which the potential and the assumed amount of hydrogen set, and the standard errors leave that out. The potential feels no long-range field, and nothing keeps a film unpolarised. So a stack's barriers are for the film's middle, between faces whose own can differ by 2 eV. An insulator that is grown on a sheet may meet it quite differently, and its screening of the sheet's gap isn't included.", "A stack has a gap if r²SCAN gives it over 0.3 eV at its one k-point. The others are averaged in, and the mean is unsound if they are the majority.", "By our own rule, a cell is partly crystallised if its cations' strongest Bragg peak is over half a perfect crystal's. Glassy ones have 0.15 to 0.4 of it, and some lie between.", "The hybrid's gaps of these glasses can miss those of real films by about 2 eV either way. Silica's is 9.9 eV against a measured 8.9 (Afanas'ev and Stesmans, 2000).", "The quick quench leaves defects in some films, such as molecules of water, or silicon with under four anions."], "this_stack": {"electron_barrier_ev": 2.434, "hole_barrier_ev": 3.398, "r2scan_gap_at_one_k_point_ev": 2.297}, "mean_of_all_stacks": {"electron_barrier_ev": 2.69, "hole_barrier_ev": 3.142, "percent_with_a_gap": 100.0}, "partly_crystallised": false, "strongest_bragg_peak_of_the_cations": 0.17, "closest_pair_across_without_hydrogen": {"atoms": "Se–O", "angstrom": 3.16}, "hydrogens_on_no_anion": 0, "oxygens_with_two_or_more_hydrogens": 1, "quench_ps": 15.6, "structure_from_learned_potential": {"lattice_angstrom": [[11.424, 0.0, 0.0], [-5.712, 9.894, 0.0], [0.0, 0.0, 26.274]], "sites_fractional": [["W", 0.1495, 0.6578, 0.0601], ["Se", 0.8166, 0.3253, 0.9964], ["Se", 0.8167, 0.325, 0.1227], ["W", 0.3172, 0.9925, 0.0602], ["Se", 0.9833, 0.658, 0.9968], ["Se", 0.983, 0.6589, 0.1232], ["W", 0.1495, 0.1584, 0.0592], ["Se", 0.8168, 0.8249, 0.996], ["Se", 0.8162, 0.8255, 0.1223], ["W", 0.3163, 0.4914, 0.0594], ["Se", 0.9831, 0.1585, 0.996], ["Se", 0.9826, 0.1577, 0.1224], ["W", 0.4843, 0.825, 0.06], ["Se", 0.1499, 0.4922, 0.9963], ["Se", 0.1501, 0.4916, 0.1228], ["W", 0.4836, 0.325, 0.0596], ["Se", 0.1504, 0.9916, 0.9967], ["Se", 0.1496, 0.9922, 0.1229], ["W", 0.65, 0.6582, 0.0594], ["Se", 0.3169, 0.3248, 0.9961], ["Se", 0.3158, 0.3242, 0.1222], ["W", 0.8161, 0.9917, 0.0592], ["Se", 0.4834, 0.6584, 0.9962], ["Se", 0.4832, 0.6574, 0.1226], ["W", 0.6498, 0.158, 0.0597], ["Se", 0.3177, 0.8251, 0.9978], ["Se", 0.3169, 0.8251, 0.1232], ["W", 0.8164, 0.4918, 0.0599], ["Se", 0.4832, 0.158, 0.9966], ["Se", 0.4836, 0.159, 0.1233], ["W", 0.9829, 0.8251, 0.0596], ["Se", 0.6505, 0.4913, 0.9963], ["Se", 0.6496, 0.4919, 0.123], ["W", 0.9835, 0.3252, 0.0595], ["Se", 0.6495, 0.9915, 0.9961], ["Se", 0.6502, 0.9916, 0.123], ["B", 0.7216, 0.2907, 0.806], ["O", 0.8388, 0.3161, 0.3198], ["O", 0.8899, 0.7999, 0.3594], ["O", 0.6954, 0.6238, 0.315], ["O", 0.2495, 0.6341, 0.3127], ["B", 0.8198, 0.7234, 0.5236], ["B", 0.6074, 0.209, 0.6461], ["La", 0.0099, 0.2382, 0.5446], ["La", 0.038, 0.7457, 0.6096], ["B", 0.533, 0.4362, 0.8094], ["B", 0.1718, 0.8359, 0.4165], ["O", 0.341, 0.5748, 0.244], ["O", 0.8063, 0.951, 0.4841], ["B", 0.6497, 0.1093, 0.5639], ["O", 0.9691, 0.4134, 0.2473], ["O", 0.1597, 0.9483, 0.4253], ["O", 0.5092, 0.5092, 0.8451], ["B", 0.7958, 0.4649, 0.6516], ["O", 0.4258, 0.7148, 0.671], ["O", 0.5135, 0.9359, 0.3295], ["La", 0.2632, 0.1186, 0.5038], ["O", 0.6892, 0.5516, 0.4393], ["O", 0.2053, 0.6086, 0.7014], ["O", 0.5389, 0.9332, 0.7725], ["O", 0.4011, 0.3728, 0.3192], ["B", 0.4415, 0.9211, 0.2845], ["O", 0.1067, 0.9818, 0.6375], ["O", 0.8281, 0.5653, 0.3699], ["La", 0.0202, 0.5472, 0.3331], ["O", 0.2137, 0.2439, 0.5793], ["O", 0.8751, 0.4396, 0.5102], ["O", 0.1693, 0.8325, 0.8927], ["O", 0.5005, 0.2192, 0.463], ["O", 0.3597, 0.069, 0.7902], ["O", 0.2066, 0.8912, 0.5399], ["O", 0.788, 0.5636, 0.6752], ["B", 0.9925, 0.9101, 0.3341], ["O", 0.5828, 0.6636, 0.7098], ["O", 0.9326, 0.8461, 0.5109], ["O", 0.3909, 0.3781, 0.4866], ["B", 0.3322, 0.674, 0.2721], ["O", 0.4093, 0.5451, 0.4297], ["O", 0.9485, 0.0523, 0.6076], ["La", 0.5258, 0.4458, 0.6817], ["B", 0.6895, 0.6733, 0.2681], ["O", 0.4397, 0.3052, 0.7991], ["B", 0.4491, 0.5537, 0.2426], ["O", 0.8755, 0.8248, 0.628], ["O", 0.0079, 0.9046, 0.2818], ["La", 0.6709, 0.7629, 0.4309], ["B", 0.5605, 0.1574, 0.4853], ["O", 0.6502, 0.5067, 0.7809], ["O", 0.922, 0.4833, 0.6375], ["B", 0.5905, 0.8573, 0.7957], ["La", 0.4789, 0.3589, 0.3947], ["B", 0.4602, 0.1923, 0.8031], ["B", 0.1666, 0.7868, 0.5088], ["O", 0.044, 0.0807, 0.4922], ["O", 0.6609, 0.8738, 0.6685], ["La", 0.2992, 0.0415, 0.7018], ["O", 0.2101, 0.8047, 0.6647], ["O", 0.2489, 0.8028, 0.7513], ["O", 0.1988, 0.4061, 0.4746], ["O", 0.9252, 0.6171, 0.4513], ["B", 0.8107, 0.573, 0.4227], ["La", 0.6763, 0.1564, 0.3748], ["O", 0.1634, 0.774, 0.3729], ["B", 0.1658, 0.056, 0.3963], ["B", 0.4506, 0.148, 0.2904], ["B", 0.2243, 0.7387, 0.7059], ["O", 0.7815, 0.1281, 0.5627], ["O", 0.5481, 0.5089, 0.604], ["La", 0.5973, 0.4261, 0.5399], ["B", 0.3137, 0.5937, 0.6872], ["B", 0.1007, 0.412, 0.4452], ["O", 0.9185, 0.6703, 0.2914], ["O", 0.063, 0.3967, 0.6097], ["O", 0.8831, 0.664, 0.7909], ["O", 0.4306, 0.4278, 0.2319], ["La", 0.7481, 0.089, 0.7224], ["B", 0.963, 0.3847, 0.641], ["O", 0.7803, 0.334, 0.4302], ["O", 0.5744, 0.6625, 0.2492], ["O", 0.782, 0.2268, 0.7873], ["La", 0.7142, 0.8908, 0.5811], ["O", 0.5298, 0.7437, 0.3563], ["O", 0.5071, 0.19, 0.3374], ["B", 0.8579, 0.3025, 0.2699], ["O", 0.3995, 0.8068, 0.2558], ["O", 0.6801, 0.3494, 0.6318], ["B", 0.3375, 0.4473, 0.4648], ["B", 0.5408, 0.9361, 0.4912], ["O", 0.7136, 0.8868, 0.7788], ["O", 0.256, 0.1793, 0.4118], ["B", 0.5557, 0.7502, 0.6837], ["B", 0.0597, 0.0495, 0.7404], ["O", 0.1246, 0.3173, 0.233], ["O", 0.1828, 0.1604, 0.7368], ["B", 0.9273, 0.9625, 0.4938], ["O", 0.2181, 0.7951, 0.4593], ["O", 0.0688, 0.6584, 0.5244], ["B", 0.4166, 0.3408, 0.272], ["O", 0.8056, 0.7486, 0.2392], ["O", 0.4201, 0.0222, 0.2697], ["La", 0.8129, 0.7864, 0.7275], ["La", 0.1226, 0.8212, 0.8137], ["O", 0.0515, 0.9281, 0.7537], ["O", 0.5585, 0.9588, 0.5425], ["O", 0.5107, 0.8192, 0.4676], ["B", 0.9305, 0.583, 0.5042], ["O", 0.3106, 0.4749, 0.6884], ["La", 0.1252, 0.2615, 0.6696], ["O", 0.9088, 0.2836, 0.6758], ["B", 0.8277, 0.662, 0.3353], ["O", 0.511, 0.765, 0.8313], ["B", 0.7829, 0.5356, 0.7959], ["O", 0.1225, 0.4892, 0.4043], ["O", 0.7708, 0.187, 0.2446], ["O", 0.545, 0.1777, 0.6917], ["B", 0.8696, 0.3685, 0.4673], ["O", 0.5857, 0.2209, 0.8196], ["O", 0.6047, 0.1109, 0.6157], ["O", 0.8464, 0.621, 0.5381], ["O", 0.6229, 0.1968, 0.531], ["O", 0.9706, 0.3297, 0.4643], ["O", 0.3308, 0.2434, 0.654], ["O", 0.4083, 0.2189, 0.5732], ["O", 0.078, 0.0288, 0.3571], ["O", 0.5517, 0.043, 0.4605], ["O", 0.6931, 0.7009, 0.5238], ["O", 0.7097, 0.9651, 0.3709], ["O", 0.7984, 0.432, 0.8128], ["O", 0.9458, 0.0479, 0.7215], ["B", 0.9191, 0.7768, 0.2658], ["O", 0.4221, 0.2259, 0.2585], ["La", 0.3307, 0.6975, 0.4014], ["B", 0.9811, 0.9588, 0.6253], ["B", 0.5915, 0.8776, 0.349], ["B", 0.3196, 0.2385, 0.6017], ["H", 0.7857, 0.1904, 0.2083], ["H", 0.029, 0.3831, 0.2312], ["H", 0.1435, 0.2742, 0.2051], ["H", 0.21, 0.3996, 0.2398], ["H", 0.224, 0.8414, 0.9217], ["H", 0.4249, 0.4544, 0.8625], ["H", 0.5421, 0.7036, 0.8409], ["H", 0.452, 0.9196, 0.7832]]}, "structure_after_r2scan": {"lattice_angstrom": [[11.424, 0.0, 0.0], [-5.712, 9.894, 0.0], [0.0, 0.0, 26.274]], "sites_fractional": [["W", 0.1267, 0.6667, 0.0611], ["Se", 0.7936, 0.3336, 0.9972], ["Se", 0.7933, 0.3336, 0.1242], ["W", 0.2938, 0.0011, 0.0613], ["Se", 0.9609, 0.6673, 0.9971], ["Se", 0.9603, 0.6671, 0.1247], ["W", 0.1263, 0.1665, 0.0607], ["Se", 0.7942, 0.8336, 0.9968], ["Se", 0.7929, 0.8336, 0.1237], ["W", 0.2938, 0.5006, 0.0605], ["Se", 0.9603, 0.1673, 0.997], ["Se", 0.9587, 0.1662, 0.124], ["W", 0.4617, 0.8339, 0.0612], ["Se", 0.1269, 0.5008, 0.9971], ["Se", 0.1277, 0.5004, 0.1244], ["W", 0.4613, 0.3335, 0.0606], ["Se", 0.127, 0.0007, 0.9975], ["Se", 0.1265, 0.0004, 0.1248], ["W", 0.6273, 0.6665, 0.0603], ["Se", 0.2938, 0.3333, 0.9971], ["Se", 0.2939, 0.3332, 0.1235], ["W", 0.793, 0.0001, 0.0603], ["Se", 0.4607, 0.6673, 0.997], ["Se", 0.4612, 0.6665, 0.124], ["W", 0.6265, 0.1665, 0.0608], ["Se", 0.2951, 0.8336, 0.9986], ["Se", 0.2941, 0.8338, 0.1247], ["W", 0.7942, 0.5009, 0.0607], ["Se", 0.4601, 0.1663, 0.9971], ["Se", 0.4608, 0.1675, 0.1247], ["W", 0.9606, 0.8338, 0.0608], ["Se", 0.6277, 0.5, 0.9968], ["Se", 0.6276, 0.5005, 0.1242], ["W", 0.9606, 0.3341, 0.0607], ["Se", 0.6264, 0.0001, 0.997], ["Se", 0.6278, 0.0009, 0.1247], ["B", 0.7153, 0.2872, 0.8098], ["O", 0.8635, 0.3365, 0.3219], ["O", 0.8739, 0.7977, 0.3629], ["O", 0.7012, 0.6213, 0.3097], ["O", 0.2649, 0.6487, 0.3117], ["B", 0.8218, 0.7155, 0.5219], ["B", 0.6125, 0.2027, 0.6474], ["La", 0.0167, 0.2412, 0.5407], ["La", 0.0304, 0.7366, 0.6104], ["B", 0.5483, 0.4299, 0.8057], ["B", 0.1794, 0.843, 0.417], ["O", 0.3505, 0.5704, 0.2471], ["O", 0.8111, 0.949, 0.4854], ["B", 0.6604, 0.1176, 0.5613], ["O", 0.9848, 0.4136, 0.2468], ["O", 0.1559, 0.948, 0.4246], ["O", 0.5279, 0.4789, 0.85], ["B", 0.7978, 0.4621, 0.6524], ["O", 0.4308, 0.7083, 0.6665], ["O", 0.5325, 0.9396, 0.3281], ["La", 0.2696, 0.1162, 0.504], ["O", 0.6953, 0.5516, 0.4369], ["O", 0.2132, 0.6068, 0.7007], ["O", 0.5297, 0.8881, 0.7659], ["O", 0.4074, 0.3666, 0.3183], ["B", 0.462, 0.9233, 0.2827], ["O", 0.1034, 0.9775, 0.6387], ["O", 0.8353, 0.5698, 0.3673], ["La", 0.0367, 0.5694, 0.3287], ["O", 0.2174, 0.2424, 0.5795], ["O", 0.9012, 0.4407, 0.5066], ["O", 0.164, 0.8653, 0.8948], ["O", 0.5015, 0.2206, 0.4636], ["O", 0.3618, 0.0699, 0.7904], ["O", 0.2095, 0.8942, 0.5421], ["O", 0.7989, 0.5712, 0.6717], ["B", 0.9741, 0.9199, 0.3429], ["O", 0.5865, 0.6634, 0.7103], ["O", 0.9334, 0.8358, 0.5063], ["O", 0.3905, 0.3772, 0.4854], ["B", 0.3492, 0.6775, 0.2718], ["O", 0.4136, 0.5487, 0.4298], ["O", 0.9506, 0.0526, 0.6062], ["La", 0.5241, 0.4438, 0.6829], ["B", 0.6996, 0.679, 0.2641], ["O", 0.4519, 0.3104, 0.7835], ["B", 0.4568, 0.5486, 0.2408], ["O", 0.8749, 0.8224, 0.6224], ["O", 0.0058, 0.9289, 0.2917], ["La", 0.6758, 0.7607, 0.4316], ["B", 0.5732, 0.1674, 0.4832], ["O", 0.6668, 0.5132, 0.7793], ["O", 0.9202, 0.4722, 0.6385], ["B", 0.5891, 0.8248, 0.7927], ["La", 0.4844, 0.3544, 0.3939], ["B", 0.461, 0.195, 0.8001], ["B", 0.172, 0.7927, 0.5096], ["O", 0.0489, 0.0739, 0.4939], ["O", 0.6655, 0.8724, 0.6682], ["La", 0.3008, 0.037, 0.7017], ["O", 0.1966, 0.7954, 0.6685], ["O", 0.2677, 0.8027, 0.7519], ["O", 0.1964, 0.4005, 0.4695], ["O", 0.9316, 0.6143, 0.4489], ["B", 0.8171, 0.5728, 0.4204], ["La", 0.7013, 0.1595, 0.3716], ["O", 0.1772, 0.7828, 0.3734], ["B", 0.1554, 0.0586, 0.4], ["B", 0.4681, 0.1482, 0.2894], ["B", 0.2279, 0.7342, 0.7069], ["O", 0.7911, 0.1339, 0.5589], ["O", 0.5422, 0.502, 0.6045], ["La", 0.5937, 0.4279, 0.5394], ["B", 0.3183, 0.589, 0.6846], ["B", 0.1001, 0.4087, 0.4394], ["O", 0.9357, 0.6973, 0.2928], ["O", 0.0569, 0.3819, 0.6105], ["O", 0.9005, 0.6621, 0.7902], ["O", 0.4352, 0.4211, 0.2312], ["La", 0.7459, 0.0776, 0.7269], ["B", 0.9582, 0.3716, 0.6424], ["O", 0.773, 0.3325, 0.431], ["O", 0.5847, 0.657, 0.2413], ["O", 0.7603, 0.2085, 0.792], ["La", 0.7173, 0.8938, 0.5802], ["O", 0.5387, 0.7427, 0.3559], ["O", 0.5277, 0.1916, 0.3358], ["B", 0.8852, 0.3056, 0.2744], ["O", 0.424, 0.809, 0.2543], ["O", 0.6764, 0.3462, 0.6382], ["B", 0.3378, 0.446, 0.4626], ["B", 0.552, 0.9465, 0.4882], ["O", 0.7216, 0.8743, 0.7823], ["O", 0.2583, 0.1799, 0.4111], ["B", 0.5598, 0.7478, 0.6824], ["B", 0.0627, 0.0444, 0.7412], ["O", 0.1272, 0.2964, 0.2356], ["O", 0.1849, 0.1562, 0.7371], ["B", 0.9313, 0.9565, 0.4937], ["O", 0.2269, 0.8056, 0.4604], ["O", 0.074, 0.6637, 0.5241], ["B", 0.4257, 0.3362, 0.2712], ["O", 0.8197, 0.7738, 0.241], ["O", 0.4387, 0.0232, 0.2679], ["La", 0.8197, 0.7802, 0.7282], ["La", 0.1367, 0.8261, 0.8148], ["O", 0.0572, 0.9241, 0.7548], ["O", 0.5664, 0.9677, 0.5396], ["O", 0.5192, 0.8285, 0.4649], ["B", 0.9392, 0.5809, 0.5017], ["O", 0.3126, 0.4689, 0.6863], ["La", 0.1235, 0.251, 0.6691], ["O", 0.9056, 0.2733, 0.6784], ["B", 0.8299, 0.6667, 0.3342], ["O", 0.5077, 0.7233, 0.8253], ["B", 0.7967, 0.5357, 0.7959], ["O", 0.1257, 0.4982, 0.4024], ["O", 0.8073, 0.1747, 0.2583], ["O", 0.548, 0.1573, 0.6924], ["B", 0.8741, 0.3649, 0.4633], ["O", 0.5814, 0.2354, 0.8256], ["O", 0.6165, 0.1157, 0.6132], ["O", 0.8463, 0.6103, 0.5349], ["O", 0.6346, 0.2074, 0.5292], ["O", 0.9667, 0.3162, 0.4541], ["O", 0.3339, 0.2376, 0.6542], ["O", 0.4115, 0.2168, 0.573], ["O", 0.0444, 0.0326, 0.3717], ["O", 0.5693, 0.0558, 0.4575], ["O", 0.696, 0.6962, 0.5245], ["O", 0.7244, 0.9624, 0.3702], ["O", 0.8044, 0.4281, 0.8136], ["O", 0.9473, 0.0409, 0.7229], ["B", 0.9293, 0.8039, 0.2703], ["O", 0.4345, 0.2232, 0.2581], ["La", 0.3392, 0.7023, 0.4012], ["B", 0.9806, 0.9564, 0.6231], ["B", 0.6049, 0.8768, 0.3484], ["B", 0.3229, 0.2363, 0.6019], ["H", 0.8224, 0.1552, 0.2239], ["H", 0.038, 0.3848, 0.2264], ["H", 0.1414, 0.2324, 0.2165], ["H", 0.2171, 0.3728, 0.2416], ["H", 0.2311, 0.9041, 0.9211], ["H", 0.4424, 0.4184, 0.8657], ["H", 0.5485, 0.6741, 0.8394], ["H", 0.4314, 0.8514, 0.768]]}, "definitions": "The barrier for holes is the channel's valence edge less the insulator's, and that for electrons is the insulator's conduction edge less the channel's. By our own rule, the glass's valence edge passes over one filled level for every 20 anions, which in oxides usually puts it 0.2 to 0.7 eV under the highest, and with nitrogen can put it further. Its conduction edge passes over up to as many empty levels that are spread over fewer than ten atoms.", "run_times": ["r²SCAN and HSE06 on the channel in our DFT code, 2 runs (3 to 12 atoms): 24 to 45 s each on 16 vCPUs (AMD EPYC, Intel Xeon).", "melt, quench and vibrations of the glass with PET-MAD, 6 runs (115 atoms): 2,564 to 2,788 s each on 4 vCPUs (AMD EPYC).", "r²SCAN relaxation of the glass in our DFT code, 6 runs (115 atoms): 233 to 749 s each on 16 vCPUs (AMD EPYC).", "levels of the glass in our DFT code, once with HSE06 and twice with dielectric-dependent PBE0, 6 runs (115 atoms): 263 to 948 s each on 16 vCPUs (AMD EPYC, Intel Xeon).", "melt and quench of the film with PET-MAD, 16 runs (147 atoms): 2,411 to 3,089 s each on 4 vCPUs (AMD EPYC).", "relaxation of the sheet on the film with PET-MAD and D3, 16 runs (183 atoms): 415 to 739 s each on 4 vCPUs (AMD EPYC).", "r²SCAN+rVV10 relaxation of the stack in our DFT code, 16 runs (183 atoms): 76 to 324 s each on 16 vCPUs (AMD EPYC, Intel Xeon)."]}